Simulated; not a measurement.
{"formula": "NaTl2PSe4", "space_group": "I-42m", "property": "orbital make-up of the electronic states", "method": {"name": "r²SCAN+rVV10, with Löwdin's projections of the states", "program": "our DFT code", "known_error": "In our tests on 61 crystals, our DFT code and VASP agreed within 0.05 eV on a centre and 1 point on a share nine times in ten, but another choice of orbitals often changes a share by 10 to 60% of itself, and typically moves a centre by 0.1 eV, or by 0.3 for an early metal's d and 0.7 for a metal's p."}, "notes": ["Our DFT code projects the states on free atoms' orbitals, made orthogonal by Löwdin's method, and our own script averages over energy, so counts and shares are approximate.", "A shell's centre is the mean energy of the middle 80% of its filled states, over all its element's atoms, and its marks are the means around their 10% and 90% points. Its count includes its share of the bonds, so a formally empty shell has one too.", "Energies are from the valence-band top, and states are counted down to −17 eV. A shell may have gaps between its marks, so its centre is a mean and needn't be a level. Weight in a distant band can pull a mark far out, and the centre too.", "The shares of the highest filled and the lowest empty state are means over any states that are degenerate with them. Those within 0.3 eV can differ, since a flatter band nearby can outweigh that state.", "The rest of the states lies in shells that aren't named, such as most elements' outer s, or in no orbital, as between the atoms. Most metals' empty p shells aren't projected on, so their neighbours' counts and shares take in part of that weight.", "These states are calculated without spin–orbit coupling, which would split Se 4p and Tl 6p.", "The remaining notes are on the crystal's structure and ground state.", "The gap in r²SCAN+rVV10 is typically 20 to 30% too narrow, by our tests.", "With spin–orbit coupling a gap in r²SCAN+rVV10 is usually too narrow, so it needn't be nearer the real one than the gap without."], "structure": {"cell": {"a": 7.875, "c": 7.053}, "sites": [["Na", "2a", 0, 0, 0], ["Tl", "4c", 0, 0.5, 0], ["P", "2b", 0, 0, 0.5], ["Se", "8i", 0.162, 0.162, 0.315]], "relaxed_in": "r²SCAN+rVV10", "starting_structure": "a calculated one from the Alexandria database"}, "values": {"filled_shells": {"Tl 6s": {"electrons_per_atom": 1.9, "centre_eV": -4.43, "lower_mark_eV": -6.1, "upper_mark_eV": -0.7}, "Tl 6p": {"electrons_per_atom": 1.0, "centre_eV": null, "lower_mark_eV": null, "upper_mark_eV": -1.2}, "P 3p": {"electrons_per_atom": 2.9, "centre_eV": null, "lower_mark_eV": null, "upper_mark_eV": -4.1}, "Se 4p": {"electrons_per_atom": 4.5, "centre_eV": -2.23, "lower_mark_eV": -5.7, "upper_mark_eV": -0.7}}, "shares_within_0.3_eV_of_the_valence_band_top_percent": {"Se 4p": 69, "Tl 6s": 27, "Tl 6p": 1, "the rest": 3}, "shares_within_0.3_eV_of_the_conduction_band_bottom_percent": {"Tl 6p": 57, "Se 4p": 21, "P 3p": 3, "the rest": 18}, "shares_of_the_highest_filled_state_percent": {"Se 4p": 66, "Tl 6s": 30, "the rest": 4}, "shares_of_the_lowest_empty_state_percent": {"Tl 6p": 74, "Se 4p": 7, "P 3p": 4, "the rest": 15}}, "ground_state": {"method": "r²SCAN+rVV10", "program": "our DFT code", "energy_above_hull_meV_per_atom": 17, "magnetic_order": "none"}, "notes_on_the_results": {"notes": ["Part of Tl 6p lies far down, among the s bands, which pull its lower mark down to −13.0 eV, and can pull its centre too, which comes out at −4.06 eV, so neither is given as a value.", "Part of P 3p lies far down, among the s bands, which pull its lower mark down to −12.9 eV, and can pull its centre too, which comes out at −6.50 eV, so neither is given as a value.", "The remaining notes are on the crystal's structure and ground state.", "The crystal's relaxation began in space group C2 with 8 atoms in the primitive cell, and ended within 0.03 Å of the higher symmetry of space group I-42m."]}, "run_times": {"this_property": ["Our DFT code, r²SCAN+rVV10 single point with density of states (8 atoms, 5×5×5 k-mesh, 11×11×11 k-mesh for the density of states): 76 s on 16 vCPUs (Intel Xeon)."]}}